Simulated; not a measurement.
{"formula": "BaMg5Au3", "space_group": "Cmcm", "property": "Mössbauer parameters", "of": {"nucleus": "197Au"}, "method": {"name": "r²SCAN", "program": "dft", "known_error": "Those of linear gold(I) were 11 to 38% too small, and those of square-planar gold(III) up to 1.9 mm/s off, most of all where the measured one is near zero."}, "notes": ["Spin–orbit coupling is left out, which can move the gradients at and beside Au. In our tests it moved some heavy elements' by next to nothing, and Bi's in Bi₂Se₃ by over half.", "The line was fitted to shifts from −1.47 to +2.45 mm/s, so one outside that range may be further off."], "caution": "Some of these results are doubtful; see the notes after them.", "values": {"sites": {"Au1": {"isomer_shift_mm_per_s": null, "quadrupole_splitting_mm_per_s": 1.05, "Vzz_1e21_V_per_m2": 9.61, "asymmetry": 0.44, "Vzz_axis": "along b"}, "Au2": {"isomer_shift_mm_per_s": null, "quadrupole_splitting_mm_per_s": -1.03, "Vzz_1e21_V_per_m2": -8.96, "asymmetry": 0.74, "Vzz_axis": "towards a neighbouring Mg"}}}, "structure": {"cell": {"a": 4.364, "b": 14.361, "c": 13.602}, "sites": [["Ba", "4c", 0, 0.1646, 0.25], ["Mg", "4a", 0, 0, 0], ["Mg", "8f", 0, 0.1986, 0.5596], ["Mg", "8f", 0, 0.4417, 0.1442], ["Au", "4c", 0, 0.8778, 0.25], ["Au", "8f", 0, 0.3853, 0.547]], "relaxed_in": "r²SCAN", "starting_structure": "a calculated one from the Alexandria database"}, "ground_state": {"method": "r²SCAN", "program": "dft", "energy_above_hull_meV_per_atom": 21, "magnetic_order": "none"}, "notes_on_the_results": {"notes": ["The parameters are for atoms at rest. Velocities are for the γ ray of 77.3 keV. The splitting has the sign of eQVzz, for the ground level's tabulated quadrupole moment Q of +547 mb (Stone, IAEA, INDC(NDS)-0833, 2021). A site's number counts its element's sites in the structure's order.", "At Au1 the isomer shift comes out as +5.99 mm/s.", "At Au1, a coarser mesh of k-points changes the quadrupole splitting by 0.05 mm/s.", "At Au2 the isomer shift comes out as +6.13 mm/s.", "By Löwdin's projections in the DFT code, Au1's d orbitals hold 9.83 electrons, and dxy + dx²−y² − (dxz + dyz)/2 − dz² is −0.01, with z along the axis of Vzz; Au2's d orbitals hold 9.81 electrons, and dxy + dx²−y² − (dxz + dyz)/2 − dz² is 0.00, with z along the axis of Vzz. These counts move charge from anions to cations, so they compare only between sites with like neighbours, and to about 0.03 electron. A positive imbalance makes Vzz more positive, but uneven p orbitals, which aren't counted, often outweigh it.", "The isomer shift is against a source in Pt, from the density at the nucleus by a straight line that is fitted to the measured shifts of 12 sites. It misses those by nearly a fifth of their range, so the shift isn't given as a value."]}, "run_times": {"this_property": ["r²SCAN single point with electric field gradients (18 atoms, 450 k-points): 3.6 min on 4 vCPUs (Intel Xeon).", "r²SCAN single point with electric field gradients on a coarser k-mesh as a check (18 atoms, 240 k-points): 1.8 min on 4 vCPUs (Intel Xeon).", "r²SCAN single point (18 atoms, 240 k-points): 28 s on 16 vCPUs (AMD EPYC).", "Together these used 29 vCPU-minutes."]}}